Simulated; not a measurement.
{"formula": "Ti10CoSnSb4", "space_group": "I422", "property": "magnetocrystalline anisotropy and orbital moments", "method": {"name": "r²SCAN with spin–orbit coupling, in the projected form, by second variation, summed by tetrahedra", "program": "dft", "known_error": "On 20 ferromagnetic metals in our tests, given their measured structures and orders, it had the measured easy direction for 16 and the anisotropy constant within a factor of two for 10, but another order can reverse its sign. r²SCAN has no unique form for spins that can tilt. On 60 random magnets with small cells, in the DFT code but with smearing, older PAW data and coarser k-meshes, the spin–orbit part in its multicollinear form, which we trust less, differed from the projected form's by a median of 21%, and had the other sign for 6. In the projected form, second variation came within 10% of self-consistent runs for 56 of the 58 of those that had both."}, "notes": ["The anisotropy is for 0 K, and includes the dipolar energy. We haven't tested the orbital moments against measurements.", "An element's sites are numbered as they come in the structure.", "The remaining notes are on the crystal's structure and ground state.", "r²SCAN puts the magnetic metals Cr, Fe and Co too low in energy beside many of their compounds, so one that has been made can seem unstable, most of all where that element is among its competing phases.", "r²SCAN can give a metal moments that are too large, or that the real one lacks, and can choose the wrong order."], "structure": {"cell": {"a": 10.457, "c": 5.234}, "sites": [["Ti", "4c", 0, 0.5, 0], ["Ti", "16k", 0.0752, 0.2188, 0.2381], ["Co", "2a", 0, 0, 0], ["Sn", "2b", 0, 0, 0.5], ["Sb", "8j", 0.1634, 0.6634, 0.25]], "relaxed_in": "r²SCAN", "starting_structure": "a calculated one, made by putting other elements into a structure from the Materials Project or the Crystallography Open Database and relaxing it with the learned potential PET-OMat"}, "values": {"anisotropy_constant_MJ_per_m3": -0.15, "anisotropy_energy_meV_per_magnetic_atom": -0.27, "easy_plane_at_right_angles_to": "c", "direction_is_clear_of_the_k_point_error": true, "spin_magnetisation_T": 0.07, "orbital_moments_μB": {"spins along c": {"Ti1": -0.003, "Ti2": 0.002, "Co": 0.07}, "spins along a": {"Ti1": -0.001, "Ti2": 0.004, "Co": 0.071}}}, "ground_state": {"method": "r²SCAN", "program": "dft", "energy_above_hull_meV_per_atom": 12, "magnetic_order": "ferromagnetic"}, "notes_on_the_results": {"notes": ["Spin–orbit coupling is added to the collinear state by second variation. In r²SCAN the spin moments within atomic spheres are Ti1 −0.06, Ti2 0.03, Co 1.58 μB.", "The spins lie in the plane at right angles to c. Along c they cost 0.267 meV per magnetic atom more, so K = −0.149 MJ/m³, to within about 0.024 from the k-points and how they are summed.", "In meV per magnetic atom, the energy along a less that along c is made of −0.242 from spin–orbit coupling in second variation with smearing, −0.027 from removing the smearing and +0.002 from the dipolar fields between the atoms (without a sample's shape). Half the change in each element's spin–orbit energy is Ti −0.025, Co −0.170, Sn −0.037, Sb −0.004. That splits what two elements cause together equally between them, and would add up to the first part if second order were exact.", "Orbital moments are means over a site's atoms, projected on orthogonalised (Löwdin) atomic orbitals, in second variation, and positive where parallel to the atom's spin.", "The anisotropy field 2|K|/M would be 5.6 T, but no field, magnetic hardness or energy product is given as a value where μ₀M is under 0.2 T.", "The dipolar part is summed over the spin density of the run without spin–orbit coupling. It leaves out each atom's field on itself, taking an atom to be all the points that lie nearest to it. With touching spheres as the atoms, it would be +0.003 meV per magnetic atom, in place of +0.002.", "In its projected form, r²SCAN sees the spin density only along the direction that is being tested, so a tilt of the spins away from that direction has no exchange field.", "The finest k-mesh has 1,536 points. The directions' energies are summed on it by tetrahedra, which have no smearing but converge more slowly with the k-mesh. The density, the spin and orbital moments and the elements' shares have a Gaussian smearing of 0.1 eV. The PAW data and the cutoff, of 561 eV, are the defaults of the DFT code."]}, "run_times": {"this_property": ["r²SCAN single point (16 atoms, 192 k-points, spin-polarised): 49 s on 8 vCPUs (Intel Xeon).", "NumPy and SciPy, dipolar sum over the spin density: 8 s on 8 vCPUs (Intel Xeon).", "r²SCAN single point with force-theorem magnetic anisotropy, continued from the converged state (16 atoms, 192 k-points, 1,536-point k-mesh for the non-self-consistent bands, spin-polarised): 6.5 min on 8 vCPUs (Intel Xeon).", "Together these used 60 vCPU-minutes."]}}